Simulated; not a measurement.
{"formula": "Cs3Er2I9", "space_group": "P6_3/mmc", "property": "orbital make-up of the electronic states", "method": {"name": "r²SCAN+rVV10, with Löwdin's projections of the states", "program": "our DFT code", "known_error": "In our tests on 61 crystals, our DFT code and VASP agreed within 0.05 eV on a centre and 1 point on a share nine times in ten, but another choice of orbitals often changes a share by 10 to 60% of itself, and typically moves a centre by 0.1 eV, or by 0.3 for an early metal's d and 0.7 for a metal's p."}, "notes": ["Our DFT code projects the states on free atoms' orbitals, made orthogonal by Löwdin's method, and our own script averages over energy, so counts and shares are approximate.", "A shell's centre is the mean energy of the middle 80% of its filled states, over all its element's atoms, and its marks are the means around their 10% and 90% points. Its count includes its share of the bonds, so a formally empty shell has one too.", "Energies are from the valence-band top, and states are counted down to −17 eV. A shell may have gaps between its marks, so its centre is a mean and needn't be a level. Weight in a distant band can pull a mark far out, and the centre too.", "The shares of the highest filled and the lowest empty state are means over any states that are degenerate with them. Those within 0.3 eV can differ, since a flatter band nearby can outweigh that state.", "The rest of the states lies in shells that aren't named, such as most elements' outer s, or in no orbital, as between the atoms. Most metals' empty p shells aren't projected on, so their neighbours' counts and shares take in part of that weight.", "The empty d shell of Cs isn't projected on, so the other atoms' shares take in part of that weight.", "The d shell of Er is wide enough to take in part of the neighbours' states, so its weight in the filled states can be too high.", "These states are calculated without spin–orbit coupling, which would split Cs 5p and I 5p.", "The remaining notes are on the crystal's structure and ground state.", "Er is calculated as trivalent, with its 4f electrons held in the core, so their moment and levels are left out. Its PAW file is pslibrary's, regenerated with an added f projector that was set by agreement with VASP.", "The gap in r²SCAN+rVV10 is usually too narrow, but the 4f levels that are left out, above all Pr's and Tb's, can really lie inside a wide gap, and make the real one narrower still.", "With spin–orbit coupling a gap in r²SCAN+rVV10 is usually too narrow, so it needn't be nearer the real one than the gap without.", "The ground state's values with spin–orbit coupling are our DFT code's without it, plus the changes that VASP finds in r²SCAN, since our DFT code can't add it with our PAW files that hold 4f electrons in the core."], "caution": "The crystal's structure or ground state is in some doubt; see the notes after the results.", "values": {"filled_shells": {"Cs 5p": {"electrons_per_atom": 6.0, "centre_eV": -7.57, "lower_mark_eV": -7.6, "upper_mark_eV": -7.5}, "Er 5d": {"electrons_per_atom": 1.9, "centre_eV": null, "lower_mark_eV": null, "upper_mark_eV": -0.9}, "I 5p": {"electrons_per_atom": 5.4, "centre_eV": -1.39, "lower_mark_eV": -2.6, "upper_mark_eV": -0.4}}, "shares_within_0.3_eV_of_the_valence_band_top_percent": {"I 5p": 98, "Er 5d": 1, "the rest": 1}, "shares_within_0.3_eV_of_the_conduction_band_bottom_percent": {"Er 5d": 76, "I 5p": 14, "the rest": 11}, "shares_of_the_highest_filled_state_percent": {"I 5p": 100}, "shares_of_the_lowest_empty_state_percent": {"Er 5d": 76, "I 5p": 11, "the rest": 12}}, "structure": {"cell": {"a": 8.324, "c": 20.943}, "sites": [["Cs", "2b", 0, 0, 0.25], ["Cs", "4f", "1/3", "2/3", 0.0716], ["Er", "4f", "1/3", "2/3", 0.6553], ["I", "6h", 0.5015, 0.003, 0.25], ["I", "12k", 0.1623, 0.3246, 0.5837]], "relaxed_in": "r²SCAN+rVV10", "starting_structure": "a measured one from the Crystallography Open Database"}, "ground_state": {"method": "r²SCAN+rVV10", "program": "our DFT code", "energy_above_hull_meV_per_atom": 0, "magnetic_order_without_4f_moments": "none"}, "notes_on_the_results": {"notes": ["Part of Er 5d lies far down, among the s bands, which pull its lower mark down to −10.7 eV, and can pull its centre too, which comes out at −2.61 eV, so neither is given as a value.", "The highest energy at which Cs 5p holds most of the states is −7.47 eV, and the next band begins 3.80 eV above that.", "The remaining notes are on the crystal's structure and ground state.", "The ground state's band edges weren't searched for again with spin–orbit coupling, so its gap with that may be too wide."]}, "run_times": {"this_property": ["Our DFT code, r²SCAN+rVV10 single point with density of states (28 atoms, 48 k-points, 192-point k-mesh for the density of states): 1.8 min on 16 vCPUs (AMD EPYC)."]}}